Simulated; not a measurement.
{"formula": "GeAsSe", "space_group": "C2/m", "property": "dielectric response", "method": {"name": "r²SCAN perturbation theory for the field, and r²SCAN+rVV10 finite displacements for the vibrations, at 0 K", "program": "dft", "known_error": "In our tests against measurements, in r²SCAN, electronic permittivities of main-group and closed-shell compounds were typically 4% too high (65 crystals), and static ones under 20 were 4% off (85, mostly measured at room temperature)."}, "notes": ["In our tests on crystals that have gaps under 1.5 eV and no Pb or Bi, the electronic permittivity was up to 40% off.", "The indices and the reflectance, at normal incidence, hold well below the gap and above the vibrations, and the polarisability is by Clausius and Mossotti's relation. A single permittivity is a mean over directions, and the single index and the reflectance follow from the mean electronic permittivity. The principal indices are listed lowest first, and the birefringence is their spread.", "Tensors have x along a and y in the plane of a and b, and a Born tensor is that of the atom at its site's listed position, with a row for each direction of the field.", "The listed frequencies are harmonic, at Γ and transverse, with each degenerate set given once. Stability away from Γ wasn't calculated."], "caution": "Some of these results are doubtful; see the notes after them.", "structure": {"cell": {"a": 11.511, "b": 3.84, "c": 6.773, "beta": 93.78}, "sites": [["Ge", "4i", 0.0514, 0, 0.2916], ["As", "4i", 0.4003, 0, 0.9192], ["Se", "4i", 0.1454, 0, 0.6151]], "relaxed_in": "r²SCAN+rVV10", "starting_structure": "a calculated one from the Alexandria database"}, "values": {"static_permittivity": 12.1, "electronic_permittivity": 10.6, "ionic_permittivity": 1.57, "refractive_index": 3.25, "principal_refractive_indices": [2.817, 3.318, 3.57], "birefringence": 0.753, "reflectance_below_the_gap": 0.28, "electronic_polarisability_Å3_per_formula_unit": 13.6, "static_permittivity_tensor": [[8.34, 0, 0.02], [0, 14.9, 0], [0.02, 0, 13.2]], "electronic_permittivity_tensor": [[7.94, 0, 0.17], [0, 12.7, 0], [0.17, 0, 11.0]], "born_charges_e": [{"site": "Ge", "mean": 2.32, "tensor": [[1.36, 0, 0.15], [0, 2.52, 0], [-0.77, 0, 3.09]]}, {"site": "As", "mean": -0.92, "tensor": [[-0.08, 0, 0.02], [0, -1.97, 0], [0.41, 0, -0.7]]}, {"site": "Se", "mean": -1.4, "tensor": [[-1.28, 0, -0.17], [0, -0.55, 0], [0.36, 0, -2.39]]}], "infrared_active_frequencies_cm-1": [65, 116, 182, 233, 271, 290], "permittivity_that_each_adds": [0.15, 0.02, 0.13, 0.57, 0.49, 0.22], "other_optical_frequencies_cm-1": [45, 72, 90, 135, 207, 239, 244, 245, 313], "highest_polar_longitudinal_frequency_cm-1": 303}, "ground_state": {"method": "r²SCAN+rVV10", "program": "dft", "energy_above_hull_meV_per_atom": 59, "magnetic_order": "none"}, "notes_on_the_results": {"notes": ["Light that passes straight through the layers has indices of 3.309 and 3.570, which differ by 0.261. The least direct gap is only 0.73 eV in r²SCAN, whose gaps are usually too narrow, so the electronic permittivity and the figures that follow from it may be too large. In our tests r²SCAN's ε∞ was 7% above measurement in GaAs, but 29% in Cu₂O, whose band edge has d states.", "For a field straight across the layers the static permittivity is 8.36. Of the 1.57 that the ions add to the mean permittivity, 0.57 comes from the vibration at 233 cm⁻¹ (kinetic energy 54% Ge and 46% As), 0.49 from that at 271 cm⁻¹ (66% Ge, 18% Se and 16% As) and 0.22 from that at 290 cm⁻¹ (59% Ge and 39% Se). The lowest vibration that adds 0.1 or more is at 65 cm⁻¹ (65% Se, 21% As and 14% Ge), and adds 0.15. The polar vibrations' mean frequency, weighted by what each adds and taken over inverse squares, is 161 cm⁻¹.", "The lowest optical vibration's kinetic energy is 94% Se, and the highest one's 67% Ge, 17% Se and 16% As.", "The structure's symmetry forbids piezoelectricity.", "The remaining notes are on the crystal's structure and ground state.", "The crystal lies 59 meV per atom above another structure of this formula, a measured one (COD 1524563) in space group Pnna.", "At its size, the gap in r²SCAN+rVV10 is typically 20 to 40% too narrow, by our tests, and can be under half the real one."]}, "run_times": {"this_property": ["r²SCAN+rVV10 finite-difference Γ-point phonons with their ground state (6 atoms, 288 k-points): 60 s on 16 vCPUs (AMD EPYC).", "r²SCAN DFPT permittivity and Born charges with their ground state (6 atoms, 288 k-points, further k-points of its own for the field's response): 52 s on 16 vCPUs (AMD EPYC).", "Together these used 30 vCPU-minutes."]}}